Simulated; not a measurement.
{"formula": "La2YZnO", "space_group": "P4/mmm", "property": "plasma frequency and Fermi velocity", "method": {"name": "r²SCAN", "program": "The DFT code and BoltzTraP2 26.3.1", "known_error": "In our tests on 28 metals, its plasma frequencies missed the measured ones by 13% in the median and were mostly too high, most of all in the magnets Fe and FeSn, at 1.7 and 2.6 times the measured."}, "notes": ["BoltzTraP2 interpolated the bands from 165 irreducible k-points. The sums over the Fermi surface are at 300 K, without spin–orbit coupling. The plasma frequency is Drude's, unscreened. All electrons are taken to have one mean free path λ, which isn't calculated. Correlations that make electrons heavier are left out."], "structure": {"cell": {"a": 5.06, "c": 4.676}, "sites": [["La", "2e", 0, 0.5, 0.5], ["Y", "1a", 0, 0, 0], ["Zn", "1c", 0.5, 0.5, 0], ["O", "1b", 0, 0, 0.5]], "relaxed_in": "r²SCAN", "starting_structure": "a calculated one from the Alexandria database"}, "values": {"plasma_frequency_eV": 4.09, "rms_fermi_velocity_1e5_m_per_s": 4.69, "resistivity_times_mean_free_path_1e-16_ohm_m2": 14.3, "lowest_plasma_frequency_eV": 4.03, "highest_plasma_frequency_eV": 4.12, "resistivity_times_mean_free_path_along_best_axis_1e-16_ohm_m2": 14.1, "resistivity_times_mean_free_path_along_worst_axis_1e-16_ohm_m2": 14.6}, "ground_state": {"method": "r²SCAN", "program": "dft", "energy_above_hull_meV_per_atom": 106, "magnetic_order": "none"}, "notes_on_the_results": {"notes": ["The plasma frequency is 4.12 eV in the ab plane and 4.03 along c, with a root mean square of 4.09. On their own k-mesh, these sums have 0.70 states per eV and atom at the Fermi level.", "The resistivity times λ is 14.1 × 10⁻¹⁶ Ω m² in the ab plane and 14.6 along c, with a harmonic mean of 14.3."]}, "run_times": {"this_property": ["r²SCAN single point with band energies, 3 runs (5 atoms, 360 k-points): from 14 s (bands at 165 k-points) to 25 s (bands at 320 k-points) on 4 vCPUs (Intel Xeon), summing to 54 s.", "BoltzTraP2, band interpolation and Boltzmann transport, 2 runs (5 atoms, 5 bands): 3 s (70 irreducible k-points) and 4 s (165 irreducible k-points) on 4 vCPUs (AMD EPYC).", "Together these used 4.1 vCPU-minutes."]}}